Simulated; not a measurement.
{"formula": "Ti3Zn", "space_group": "I4/mmm", "property": "magnetic ground state among collinear orders", "method": {"name": "r²SCAN", "program": "dft", "known_error": "On metals with no moment on V to Ni or in an f shell in our tests, it told rightly whether a magnet has a net moment or is an antiferromagnet in 4 of 7, gave moments to 7 of 18 that have no magnetic order, and made weak magnets' moments several times too large. Its competing phases and elements may have used any of our builds. Put on one zero, their energies agreed within 0.13 meV per atom in nine of ten, but about one magnetic run in fifty ended in another state."}, "notes": ["The moments are spins alone, and a site's is that within a sphere whose radius is about 0.4 of its atom's shortest bond.", "A label such as Ti1 counts that element's sites, in the structure's order."], "caution": "Some of these results are doubtful; see the notes after them.", "structure": {"cell": {"a": 3.928, "c": 8.397}, "sites": [["Ti", "2a", 0, 0, 0], ["Ti", "4d", 0, 0.5, 0.25], ["Zn", "2b", 0, 0, 0.5]], "relaxed_in": "r²SCAN", "starting_structure": "a calculated one from the Open Quantum Materials Database"}, "values": {"magnetic_order": "antiferromagnetic", "kind_of_order_is_decided_in_this_method": true, "net_moment_μB_per_formula_unit": 0.0, "site_moments_μB": {"Ti1": [0.52, -0.52], "Ti2": [0.46, -0.46]}, "list_of_orders": [{"order": "the ground state's order (spins opposed in half of the Ti2–Ti2 pairs at 2.77 Å, 3/4 of the Ti1–Ti2 pairs at 2.87 Å and half of the Ti2–Ti2 pairs at 4.19 Å)", "energy_meV_per_magnetic_atom": -1.8}, {"order": "spins opposed in none of the Ti2–Ti2 pairs at 2.77 Å, all of the Ti1–Ti2 pairs at 2.87 Å and none of the Ti2–Ti2 pairs at 4.19 Å (0.3 μB on Ti)", "energy_meV_per_magnetic_atom": 0}, {"order": "spins opposed in none of the Ti2–Ti2 pairs at 2.77 Å and all at 4.19 Å (0.2 μB on only 2/3 of the Ti)", "energy_meV_per_magnetic_atom": 2.1}]}, "ground_state": {"method": "r²SCAN", "program": "dft", "energy_above_hull_meV_per_atom": 28}, "notes_on_the_results": {"notes": ["By their coarse meshes of k-points, the list's energies can be several meV off.", "Another structure of this formula, one built by analogy with a form of Ti₃Hg, in space group Pm-3n, lies 18 meV per atom below the crystal.", "Spins are opposed in half of the Ti2–Ti2 pairs at 2.78 Å and in 3/4 of the Ti1–Ti2 pairs at 2.87 Å. DFT often gives a metal weak moments that the real one lacks, so this one's may not be real.", "This is the lowest state found from nine collinear starts. The list's distances and energies, per Ti, are from rougher runs with fewer k-points, on the structure relaxed from parallel spins. With the two compared states relaxed and with the full k-points, this state lies 2.8 meV per Ti below the state that parallel spins led to. Some spins of a parallel start turned over by themselves, so there is no relaxed parallel state to compare with. The list leaves out the state without moments, which lies at +3.2.", "In its magnetic order, a distortion strains the crystal by up to 0.8% and shifts atoms by up to 0.01 Å, which is averaged out in the structure that is given."]}}